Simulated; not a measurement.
{"formula": "Mg30AlTiO32", "space_group": "P4/mmm", "property": "electric field gradients and quadrupole couplings", "method": {"name": "r²SCAN+U (U = 1.4 eV on Ti)", "program": "dft", "known_error": "In our tests on 74 crystals, none a known magnet or with a U, 83 quadrupole couplings lay typically 10% from the measured ones, but small ones can be far off, and in four salts with nearly degenerate d orbitals Fe's Mössbauer splittings were mostly 1.6 to 3 times too large."}, "notes": ["The gradients are for atoms at rest. Vzz is the tensor's principal value of largest size. A coupling is the size of eQVzz/h, for the isotope's tabulated quadrupole moment Q (Stone, IAEA, INDC(NDS)-0833, 2021). A site's number counts its element's sites in the structure's order.", "The gradients are those of the magnetic state, whose order, uneven filling of the orbitals or slight distortion can give a site a gradient or an asymmetry that the structure's symmetry forbids. Where it makes a site's atoms differ, the largest is given. An NQR line leaves out the hyperfine field of that order, which would split it.", "The remaining notes are on the crystal's structure and ground state.", "In our tests on oxides, the gap in r²SCAN with a U missed measured ones by 0.5 eV on average, and was about as often too wide as too narrow.", "r²SCAN+U can choose the wrong magnetic order, or give one to a crystal that really has none."], "caution": "Some of these results are doubtful; see the notes after them.", "structure": {"cell": {"a": 8.427, "c": 8.408}, "sites": [["Mg", "1a", 0, 0, 0], ["Mg", "1b", 0, 0, 0.5], ["Mg", "2e", 0, 0.5, 0.5], ["Mg", "2f", 0, 0.5, 0], ["Mg", "4j", 0.2498, 0.2498, 0], ["Mg", "4k", 0.2507, 0.2507, 0.5], ["Mg", "8s", 0.25, 0, 0.251], ["Mg", "8t", 0.25, 0.5, 0.2527], ["Al", "1c", 0.5, 0.5, 0], ["Ti", "1d", 0.5, 0.5, 0.5], ["O", "2g", 0, 0, 0.2481], ["O", "2h", 0.5, 0.5, 0.2223], ["O", "4i", 0, 0.5, 0.2447], ["O", "4l", 0.2516, 0, 0], ["O", "4m", 0.248, 0, 0.5], ["O", "4n", 0.2622, 0.5, 0], ["O", "4o", 0.2348, 0.5, 0.5], ["O", "8r", 0.2503, 0.2503, 0.2491]], "relaxed_in": "r²SCAN+U (U = 1.4 eV on Ti)", "starting_structure": "a calculated one from the Materials Project"}, "values": {"sites": {"Mg1": {"Vzz_1e21_V_per_m2": -0.51, "asymmetry": 0.0, "isotope": "25Mg", "quadrupole_coupling_size_MHz": 2.43, "highest_NQR_line_MHz": 0.73}, "Mg2": {"Vzz_1e21_V_per_m2": 0.45, "asymmetry": 0.0, "isotope": "25Mg", "quadrupole_coupling_size_MHz": 2.15, "highest_NQR_line_MHz": 0.645}, "Mg3": {"Vzz_1e21_V_per_m2": -2.25, "asymmetry": 0.23, "isotope": "25Mg", "quadrupole_coupling_size_MHz": 10.8, "highest_NQR_line_MHz": 3.21}, "Mg4": {"Vzz_1e21_V_per_m2": 1.89, "asymmetry": 0.46, "isotope": "25Mg", "quadrupole_coupling_size_MHz": 9.1, "highest_NQR_line_MHz": 2.63}, "Mg5": {"Vzz_1e21_V_per_m2": -0.3, "asymmetry": 0.94, "isotope": "25Mg", "quadrupole_coupling_size_MHz": 1.44, "highest_NQR_line_MHz": 0.386}, "Mg6": {"Vzz_1e21_V_per_m2": -0.22, "asymmetry": 0.15, "isotope": "25Mg", "quadrupole_coupling_size_MHz": 1.07, "highest_NQR_line_MHz": 0.321}, "Mg7": {"Vzz_1e21_V_per_m2": -0.115, "asymmetry": 0.35, "isotope": "25Mg", "quadrupole_coupling_size_MHz": 0.552, "highest_NQR_line_MHz": 0.162}, "Mg8": {"Vzz_1e21_V_per_m2": 0.37, "asymmetry": 0.41, "isotope": "25Mg", "quadrupole_coupling_size_MHz": 1.76, "highest_NQR_line_MHz": 0.513}, "Al": {"Vzz_1e21_V_per_m2": -2.44, "asymmetry": 0.0, "Vzz_axis": "along c (towards a neighbouring O)", "isotope": "27Al", "quadrupole_coupling_size_MHz": 8.67, "highest_NQR_line_MHz": 2.6}, "Ti": {"Vzz_1e21_V_per_m2": 3.91, "asymmetry": 0.0, "isotope": "49Ti", "quadrupole_coupling_size_MHz": 23.3, "highest_NQR_line_MHz": 5.0}, "O1": {"Vzz_1e21_V_per_m2": -0.098, "asymmetry": 0.0, "isotope": "17O", "quadrupole_coupling_size_MHz": 0.061, "highest_NQR_line_MHz": 0.018}, "O2": {"Vzz_1e21_V_per_m2": 2.59, "asymmetry": 0.0, "isotope": "17O", "quadrupole_coupling_size_MHz": 1.6, "highest_NQR_line_MHz": 0.48}, "O3": {"Vzz_1e21_V_per_m2": -0.113, "asymmetry": 0.65, "isotope": "17O", "quadrupole_coupling_size_MHz": 0.07, "highest_NQR_line_MHz": 0.02}, "O4": {"Vzz_1e21_V_per_m2": -0.42, "asymmetry": 0.2, "isotope": "17O", "quadrupole_coupling_size_MHz": 0.262, "highest_NQR_line_MHz": 0.078}, "O5": {"Vzz_1e21_V_per_m2": 0.42, "asymmetry": 0.3, "isotope": "17O", "quadrupole_coupling_size_MHz": 0.26, "highest_NQR_line_MHz": 0.077}, "O6": {"Vzz_1e21_V_per_m2": 2.41, "asymmetry": 0.25, "isotope": "17O", "quadrupole_coupling_size_MHz": 1.49, "highest_NQR_line_MHz": 0.443}, "O7": {"Vzz_1e21_V_per_m2": -0.26, "asymmetry": 0.96, "isotope": "17O", "quadrupole_coupling_size_MHz": 0.16, "highest_NQR_line_MHz": 0.043}, "O8": {"Vzz_1e21_V_per_m2": 0.192, "asymmetry": 0.76, "isotope": "17O", "quadrupole_coupling_size_MHz": 0.119, "highest_NQR_line_MHz": 0.033}}}, "ground_state": {"method": "r²SCAN+U", "program": "dft", "energy_above_hull_meV_per_atom": 47, "magnetic_order": "ferromagnetic", "kind_of_order_is_decided_in_this_method": false}, "notes_on_the_results": {"notes": ["By Löwdin's projections, Al's p orbital along the axis of Vzz holds 0.50 electrons, and the two across it 0.49 each on average. These counts move charge from anions to cations, so they compare only between sites with like neighbours, and to about 0.03 electron. In our tests an imbalance of under 0.2 electron followed the gradient poorly.", "Where the asymmetry is near 1, Vzz's sign and axis say little.", "The remaining notes are on the crystal's structure and ground state.", "The lowest calculated mixture of competing phases rests on the fitted energy of Ti, with which that metal's compounds are usually off by 0.1 eV for each of its atoms, and seldom by over 0.3. Alloys and other metal-rich compounds of Ti are left out in r²SCAN+U, and one of them might lower the mixture.", "The magnetic order is undecided, since the lowest states are too close to rank with confidence. The spins lie 8.4 Å or more apart and hardly couple, so they would be paramagnetic at all but the lowest temperatures.", "The gap depends on the order: in r²SCAN+U and on the same k-points, another state, with opposed spins and no net moment, has a gap that is 0.06 eV wider.", "The electrons with a U may settle in several states, and this is the lowest that a search found in this cell."]}, "run_times": {"this_property": ["r²SCAN+U single point with electric field gradients (64 atoms, 108 k-points, spin-polarised): 2.4 min on 16 vCPUs (Intel Xeon).", "r²SCAN+U single point (64 atoms, 108 k-points, spin-polarised): 2.5 min on 16 vCPUs (Intel Xeon).", "Together these used 77 vCPU-minutes."]}}